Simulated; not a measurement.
{"material": "amorphous SiO₂/largely crystalline HfO₂ with an oxide layer of 75% Al and 25% Ba", "family": "dipole layers between amorphous silica and largely crystalline hafnia", "design": {"dopant": "Ba", "codopant": "Al", "share": 75}, "added_cations_1e14_per_cm2": {"Al": 5.44, "Ba": 1.81}, "method": "Learned potentials made this structure. NEP89 quenched the two films, and PET-MAD relaxed them, and then, with every mass set to 25 u, melted the middle of the stack at 5000 K, held it at 3200 K for 4.5 ps, cooled it to 1400 K in 9 ps and then to 100 K, and relaxed it. r²SCAN at 500 eV (PAW, Γ point, dipole correction) then relaxed it for up to 12 steps, towards 0.12 eV/Å. Atoms tagged 0 stayed where the potentials put them, and those tagged 2 moved as one body. The undoped stacks' and crystalline oxides' values were calculated beforehand in the DFT code, with the same PAW files. A threshold shift is the vacuum step of a blank, which is the same stack with a layer of HfO₂, less this stack's.", "check_against_measurements": "This method missed its check: for six elements, differences between mean shifts were 0.32 V off, where 0.25 was allowed and predicting no change gives 0.44. That supports a large change's direction, and not its size. The other quantities are unchecked. Measured with Al alone, in other stacks: +40 mV for each 10¹⁴/cm² (Suarez-Segovia et al., IEEE Electron Device Letters), and +0.12 V for 0.56 nm of its oxide (Zheng et al., IEEE Transactions on Electron Devices, 2022). No measured shift was compared for Ba.", "limits": "There is no silicon channel, gate metal or fixed charge, and the layer was put at the interface by hand. The potentials have no explicit long-range electrostatics. PET-MAD's energies favour large dipoles more than r²SCAN's do, so it probably exaggerates differences between layers. The slab's free faces can set its gap. The melt's height is fixed by an assumed volume for each oxide, which the added thickness mostly repeats.", "note": "This is one small glass. Its step scatters from glass to glass by 0.6 to 1.2 V, depending on the layer, so only the mean of many is a prediction. A state's shares are as the DFT code divides it among the atoms, and another division would give other shares.", "zero_of_the_shifts": "The blank only adds HfO₂ to HfO₂, which should shift nothing, yet its vacuum step lies 0.26 ± 0.05 V from that of the stack with no layer, for an unknown cause. So the zero of these shifts is unsure by about that much, and those from the blank were mostly more negative than the measured ones.", "threshold_shift_of_all_cells_V": {"mean": -0.43, "standard_error": 0.08, "cells": 127, "mean_from_the_stack_with_no_layer": -0.165}, "r2SCAN": {"vacuum_step_hafnia_less_silica_eV": -1.74, "slab_gap_eV": 4.185, "highest_filled_state_shares": {"O": 0.94, "Si": 0.0, "Hf": 0.06, "Al": 0.0, "Ba": 0.0}, "lowest_empty_state_shares": {"O": 0.39, "Si": 0.0, "Hf": 0.61, "Al": 0.0, "Ba": 0.0}, "threshold_shift_V": 0.51, "largest_force_left_eV_per_angstrom": 0.115, "dopants": {"Al": {"effective_coordination_number": 3.93, "oxygen_bond_angstrom": 1.776, "share_of_its_oxygens_on_Si": 0.37, "share_of_its_oxygens_on_Hf": 0.58}, "Ba": {"effective_coordination_number": 6.5, "oxygen_bond_angstrom": 2.777, "share_of_its_oxygens_on_Si": 0.31, "share_of_its_oxygens_on_Hf": 0.69}}, "Si_O_Si_bridges": 44, "oxygens_on_one_Si": 8, "O_O_bonds": 0}, "structure_from_the_learned_potentials": {"cell_angstrom": [10.5, 10.5, 29.0], "elements": "O Si O O Si Si O O O O O Si O Si O Si O O Si O O O O Si Si O Si O Si O Si O O O Si Si O O Si O O O Si O Si O Si Si Si O O O Si Si O O O Si O O O O O O O Si O O O O O O O O O Hf Hf O O O O O O O O Hf O O O O O O O Hf O O O O O O Hf Hf O O O O Hf O Hf Hf O O O Hf Hf O O O O Hf O O O Hf O Hf O O O Hf Hf Hf O Hf O Hf O Hf Hf Hf Hf O O Hf Al O Ba O Al O O O Al Ba O O O Al O O O Al Al", "tags": "1000001100100110001011011011110010101011100100010011000011100010000010102122111222221221122212122111122111111221111212211121222222222211112211111111111111111111111", "positions_angstrom": [[8.337, 9.497, 9.735], [5.124, 1.172, 6.331], [5.323, 3.706, 8.669], [8.865, 1.651, 6.034], [7.66, 2.62, 6.553], [10.136, 1.412, 7.004], [9.084, 2.176, 10.701], [3.999, 0.323, 10.552], [8.237, 4.099, 6.301], [4.528, 6.225, 8.675], [0.004, 8.933, 12.281], [8.641, 9.618, 8.161], [7.549, 8.554, 5.31], [1.452, 9.744, 12.179], [3.626, 3.059, 11.914], [0.167, 6.698, 8.695], [8.772, 8.165, 7.459], [3.753, 8.69, 9.136], [2.962, 10.05, 9.556], [9.89, 0.076, 7.883], [10.078, 4.468, 10.266], [5.36, 1.259, 12.725], [0.75, 8.021, 7.899], [9.793, 7.63, 11.623], [2.5, 8.568, 14.545], [2.434, 0.303, 8.195], [7.262, 8.703, 10.655], [8.178, 7.855, 11.681], [2.376, 3.561, 11.051], [3.136, 4.443, 9.943], [5.025, 7.752, 8.72], [9.002, 6.321, 5.491], [6.168, 1.587, 10.306], [10.246, 2.674, 8.033], [8.269, 2.76, 12.092], [6.013, 2.256, 8.866], [2.682, 2.914, 18.478], [3.163, 4.462, 7.272], [10.256, 2.895, 9.745], [1.46, 4.454, 12.073], [6.317, 9.708, 11.489], [3.552, 1.296, 5.951], [1.809, 5.321, 6.97], [2.59, 8.817, 12.913], [9.44, 5.14, 6.519], [1.423, 5.681, 8.523], [2.34, 0.419, 6.585], [10.376, 4.76, 11.873], [8.935, 7.883, 5.851], [7.305, 10.165, 7.437], [1.714, 9.81, 10.57], [7.934, 1.719, 13.348], [4.047, 4.688, 8.664], [1.264, 8.144, 6.35], [5.156, 1.198, 7.969], [0.493, 4.634, 6.249], [6.258, 7.812, 9.769], [5.417, 0.522, 11.279], [6.866, 3.536, 11.78], [9.471, 5.82, 7.997], [0.996, 1.225, 6.179], [10.416, 8.448, 5.446], [10.126, 6.264, 12.423], [2.024, 6.709, 6.103], [6.22, 2.295, 5.841], [6.49, 9.203, 6.388], [7.465, 2.416, 8.157], [5.609, 8.139, 7.244], [10.279, 7.311, 10.118], [2.268, 9.375, 6.063], [1.299, 2.555, 10.276], [5.518, 10.246, 5.654], [4.39, 4.969, 23.64], [3.109, 5.15, 19.543], [6.874, 10.218, 21.873], [8.349, 3.218, 23.26], [9.575, 6.824, 19.468], [6.95, 5.359, 16.156], [2.221, 5.059, 16.585], [1.624, 3.215, 21.874], [4.392, 8.467, 23.637], [6.872, 3.219, 21.877], [9.597, 3.227, 21.672], [4.392, 1.468, 23.637], [8.202, 2.29, 16.48], [5.76, 4.969, 22.167], [4.35, 10.22, 21.68], [2.888, 0.942, 16.072], [8.332, 4.78, 19.311], [1.625, 6.715, 21.876], [1.95, 1.463, 23.688], [9.644, 1.47, 23.626], [8.068, 1.768, 19.31], [0.511, 4.966, 22.159], [0.013, 10.461, 17.799], [7.204, 8.469, 23.688], [1.949, 4.963, 23.689], [0.172, 1.457, 20.035], [0.326, 6.359, 17.862], [5.201, 1.453, 19.943], [1.459, 1.335, 17.698], [0.514, 8.464, 22.157], [4.346, 6.72, 21.682], [5.427, 6.72, 18.022], [8.259, 8.482, 19.64], [0.097, 3.118, 17.857], [6.867, 1.478, 17.67], [5.728, 3.288, 17.956], [6.79, 8.511, 18.172], [0.515, 1.464, 22.156], [7.205, 1.467, 23.687], [5.599, 8.487, 20.006], [5.915, 0.9, 15.67], [9.491, 10.166, 19.459], [4.37, 3.272, 19.538], [1.95, 8.466, 23.688], [5.156, 10.125, 17.772], [6.874, 6.718, 21.878], [1.627, 10.216, 21.871], [1.574, 4.679, 18.384], [8.102, 6.819, 17.917], [9.451, 7.283, 15.427], [9.643, 4.97, 23.633], [9.454, 3.122, 19.638], [9.645, 8.467, 23.628], [8.35, 6.716, 23.261], [4.345, 3.224, 21.682], [9.597, 6.719, 21.672], [7.203, 4.968, 23.69], [3.095, 3.214, 23.266], [8.351, 10.217, 23.258], [5.762, 1.468, 22.166], [9.6, 10.219, 21.672], [3.097, 10.214, 23.264], [0.185, 8.476, 20.007], [6.743, 5.122, 18.156], [3.073, 8.315, 19.385], [4.219, 6.82, 19.634], [3.096, 6.714, 23.266], [5.763, 8.469, 22.165], [4.109, 10.04, 19.586], [0.28, 4.934, 20.043], [7.863, 10.221, 17.885], [0.566, 6.157, 15.818], [6.362, 1.817, 14.228], [2.55, 0.394, 18.949], [9.08, 9.918, 15.379], [5.597, 4.937, 20.013], [7.914, 6.829, 16.091], [5.489, 3.36, 14.144], [2.148, 7.015, 14.801], [1.418, 0.643, 13.012], [5.267, 3.107, 12.424], [4.434, 5.451, 15.283], [10.104, 4.518, 15.482], [9.398, 3.782, 12.698], [0.418, 1.682, 15.642], [4.43, 10.442, 16.119], [1.277, 9.504, 15.099], [6.977, 8.307, 16.148], [3.906, 9.015, 15.237], [1.604, 0.728, 14.769], [9.807, 2.97, 16.152]]}, "structure_after_r2SCAN": {"cell_angstrom": [10.5, 10.5, 29.0], "elements": "O Si O O Si Si O O O O O Si O Si O Si O O Si O O O O Si Si O Si O Si O Si O O O Si Si O O Si O O O Si O Si O Si Si Si O O O Si Si O O O Si O O O O O O O Si O O O O O O O O O Hf Hf O O O O O O O O Hf O O O O O O O Hf O O O O O O Hf Hf O O O O Hf O Hf Hf O O O Hf Hf O O O O Hf O O O Hf O Hf O O O Hf Hf Hf O Hf O Hf O Hf Hf Hf Hf O O Hf Al O Ba O Al O O O Al Ba O O O Al O O O Al Al", "tags": "1000001100100110001011011011110010101011100100010011000011100010000010102122111222221221122212122111122111111221111212211121222222222211112211111111111111111111111", "positions_angstrom": [[8.343, 9.481, 9.736], [5.124, 1.172, 6.331], [5.323, 3.706, 8.669], [8.865, 1.651, 6.034], [7.66, 2.62, 6.553], [10.136, 1.412, 7.004], [9.118, 2.115, 10.621], [3.935, 0.298, 10.562], [8.237, 4.099, 6.301], [4.528, 6.225, 8.675], [0.085, 8.798, 12.292], [8.641, 9.618, 8.161], [7.549, 8.554, 5.31], [1.564, 9.528, 12.03], [3.674, 3.034, 11.905], [0.167, 6.698, 8.695], [8.772, 8.165, 7.459], [3.753, 8.69, 9.136], [2.94, 10.028, 9.526], [9.89, 0.076, 7.883], [10.107, 4.423, 10.241], [5.356, 1.144, 12.699], [0.75, 8.021, 7.899], [9.793, 7.55, 11.612], [2.866, 8.176, 14.115], [2.434, 0.303, 8.195], [7.272, 8.668, 10.638], [8.189, 7.838, 11.691], [2.41, 3.523, 11.052], [3.136, 4.436, 9.943], [5.025, 7.752, 8.72], [9.002, 6.321, 5.491], [6.142, 1.521, 10.279], [10.246, 2.674, 8.033], [8.294, 2.666, 12.002], [6.013, 2.256, 8.866], [3.156, 2.402, 18.049], [3.163, 4.462, 7.272], [10.3, 2.86, 9.721], [1.464, 4.387, 12.074], [6.283, 9.643, 11.446], [3.552, 1.296, 5.951], [1.809, 5.321, 6.97], [2.756, 8.508, 12.505], [9.44, 5.14, 6.519], [1.423, 5.681, 8.523], [2.34, 0.419, 6.585], [10.382, 4.675, 11.849], [8.935, 7.883, 5.851], [7.305, 10.165, 7.437], [1.637, 9.708, 10.425], [8.009, 1.551, 13.177], [4.047, 4.688, 8.664], [1.264, 8.144, 6.35], [5.156, 1.198, 7.969], [0.493, 4.634, 6.249], [6.283, 7.768, 9.745], [5.382, 0.452, 11.236], [6.884, 3.446, 11.72], [9.471, 5.82, 7.997], [0.996, 1.225, 6.179], [10.416, 8.448, 5.446], [10.093, 6.172, 12.384], [2.024, 6.709, 6.103], [6.22, 2.295, 5.841], [6.49, 9.203, 6.388], [7.465, 2.416, 8.157], [5.609, 8.139, 7.244], [10.257, 7.296, 10.104], [2.268, 9.375, 6.063], [1.34, 2.519, 10.259], [5.518, 10.246, 5.654], [4.892, 4.384, 23.216], [3.563, 4.553, 19.259], [7.376, 9.632, 21.448], [8.851, 2.633, 22.835], [10.057, 6.281, 19.073], [7.57, 4.784, 15.732], [2.86, 4.851, 16.35], [2.127, 2.63, 21.449], [4.894, 7.882, 23.212], [7.374, 2.634, 21.452], [10.099, 2.641, 21.248], [4.895, 0.882, 23.212], [8.646, 1.942, 16.432], [6.262, 4.384, 21.742], [4.852, 9.635, 21.255], [3.3, 0.427, 15.844], [8.771, 4.175, 18.901], [2.127, 6.129, 21.451], [2.452, 0.878, 23.262], [10.146, 0.885, 23.201], [8.606, 1.047, 19.091], [1.013, 4.38, 21.734], [0.446, 9.828, 17.451], [7.706, 7.884, 23.263], [2.451, 4.377, 23.264], [0.724, 0.919, 19.564], [0.779, 5.82, 17.508], [5.784, 0.87, 19.419], [1.812, 0.793, 17.531], [1.016, 7.879, 21.732], [4.848, 6.135, 21.257], [5.89, 6.101, 17.574], [8.702, 7.933, 19.242], [0.584, 2.654, 17.541], [7.271, 0.937, 17.48], [6.164, 2.751, 17.567], [7.235, 7.922, 17.756], [1.017, 0.879, 21.731], [7.707, 0.882, 23.262], [6.076, 7.859, 19.594], [6.271, 0.513, 15.469], [9.868, 9.618, 19.07], [4.827, 2.714, 19.121], [2.452, 7.881, 23.263], [5.549, 9.425, 17.356], [7.376, 6.132, 21.453], [2.129, 9.63, 21.446], [2.075, 4.172, 18.006], [8.566, 6.264, 17.546], [10.011, 6.846, 15.163], [10.145, 4.385, 23.208], [9.899, 2.569, 19.238], [10.147, 7.881, 23.203], [8.852, 6.131, 22.836], [4.847, 2.638, 21.257], [10.099, 6.134, 21.247], [7.705, 4.382, 23.266], [3.597, 2.629, 22.841], [8.853, 9.631, 22.833], [6.264, 0.882, 21.741], [10.102, 9.633, 21.247], [3.599, 9.629, 22.839], [0.643, 7.905, 19.612], [7.24, 4.516, 17.679], [3.564, 7.702, 18.888], [4.704, 6.202, 19.211], [3.599, 6.129, 22.841], [6.265, 7.883, 21.74], [4.564, 9.413, 19.171], [0.746, 4.368, 19.65], [8.255, 9.658, 17.466], [1.13, 5.709, 15.479], [6.498, 1.613, 14.118], [3.053, -0.084, 18.708], [9.483, 9.45, 15.036], [6.075, 4.373, 19.594], [8.482, 6.277, 15.717], [5.654, 3.168, 14.13], [2.592, 6.606, 14.33], [1.709, 0.389, 12.88], [5.311, 2.99, 12.425], [5.036, 5.561, 14.995], [10.721, 4.028, 15.19], [9.392, 3.696, 12.649], [0.779, 1.172, 15.464], [4.82, 9.953, 15.778], [1.692, 9.063, 14.805], [7.393, 7.654, 15.723], [4.326, 8.608, 14.729], [2.009, 0.308, 14.599], [10.244, 2.531, 15.893]]}, "run_times": ["melt and quench of 2 cells with the learned potential PET-MAD, 64 runs (163 atoms): 2,420 to 5,878 s each on 4 vCPUs (AMD EPYC, Intel Xeon).", "r²SCAN relaxation, 127 runs (163 atoms): 106 to 1,000 s each on 16 vCPUs (AMD EPYC, Intel Xeon).", "HSE06 single point, 4 runs (163 atoms): 404 to 1,352 s each on 16 vCPUs (AMD EPYC, Intel Xeon)."]}